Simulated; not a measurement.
{"formula": "Cs3Bi2Br9", "space_group": "P-3m1", "property": "band gap", "method": {"name": "HSE06, without phonons or spin–orbit coupling, but for the values that name the coupling", "program": "dft", "known_error": "In our tests on 56 compounds of Tl, Pb or Bi, HSE06 without spin–orbit coupling missed the measured gap by 0.5 eV on average, and was usually too wide."}, "notes": ["HSE06's band edges were sought on its k-mesh, at points where the ground state's bands lie at or near their edges, and where its own levels pointed to a narrower gap. So a place that symmetry doesn't fix is usually taken from those bands, and is only rough.", "The change that spin–orbit coupling makes to the gap is from HSE06 made self-consistent with it.", "In our tests on 16 gaps under 4 eV, HSE06 with the coupling was 0.2 eV narrower than measured on average, and it can be 1 eV narrower in an ionic crystal.", "Coordinates of k are in the reciprocal axes of the conventional cell."], "values": {"band_gap_eV": 3.12, "gap_type": "indirect, but nearly direct", "valence_top_at": "near k = (0.11, 0.11, 0)", "conduction_bottom_at": "Γ", "least_direct_gap_eV": 3.14, "least_direct_gap_at": "Γ", "band_gap_with_spin_orbit_eV": 2.23, "gap_type_with_spin_orbit": "indirect", "least_direct_gap_with_spin_orbit_eV": 2.4}, "measured": ["The measured optical gap is 2.58 eV, from a Tauc plot, at room temperature, by diffuse reflectance, on a powder, taken here to be of the form with space group P-3m1 (Krajewska et al., Chemical Science, 2021).", "Another published value of the optical gap is 2.84 eV, at the exciton peak, at room temperature, by spectroscopic ellipsometry, on a single crystal, taken here to be of the form with space group P-3m1 (Valastro et al., Advanced Optical Materials, 2024).", "A measured optical gap includes the effect of vibrations, which usually narrow it, by as much as 1 eV in the widest gaps. The exciton's binding lowers it too, and only some calculations include that. It can lie above a calculated one where the gap is indirect or forbidden, or where it is read from a Tauc plot, which depends on the kind of transition that is assumed.", "Measured: band gap 2.56 eV (undoped).", "Measured: band gap 2.59 eV (undoped).", "Measured: optical gap 2.6 eV (trigonal layered perovskite derivative, powder, UV-vis diffuse reflectance).", "Measured: optical gap 2.58 eV (layered vacancy-ordered triple perovskite, powder, 300 K, diffuse reflectance)."], "structure": {"cell": {"a": 7.896, "c": 9.795}, "sites": [["Cs", "1a", 0, 0, 0], ["Cs", "2d", "1/3", "2/3", 0.3359], ["Bi", "2d", "1/3", "2/3", 0.8067], ["Br", "3e", 0.5, 0, 0], ["Br", "6i", 0.1638, 0.8362, 0.6591]], "relaxed_in": "r²SCAN+rVV10", "starting_structure": "a calculated one from the Materials Project"}, "ground_state": {"method": "r²SCAN+rVV10", "program": "dft", "energy_above_hull_meV_per_atom": 0, "band_gap_eV": 2.76, "band_gap_with_spin_orbit_eV": 1.91, "magnetic_order": "none"}, "notes_on_the_results": {"notes": ["At their nearest, the two edges' k-points lie 0.18 Å⁻¹ apart.", "The remaining notes are on the crystal's structure and ground state.", "The crystal's relaxation began in space group C2/c with 28 atoms in the primitive cell, and ended within 0.03 Å of the higher symmetry of space group P-3m1."]}, "run_times": {"this_property": ["HSE06 single point with band energies, 2 runs (14 atoms): 21 s (9 k-points, bands at 2 k-points) and 32 s (18 k-points, bands at 4 k-points) on 16 vCPUs (AMD EPYC).", "HSE06+SOC single point with band energies (14 atoms, 9 k-points, bands at 2 k-points): 70 s on 32 vCPUs (AMD EPYC).", "Together these used 51 vCPU-minutes."]}}